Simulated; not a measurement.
{"formula": "ZrSi2O6", "space_group": "C2/c", "property": "band gap", "method": {"name": "HSE06, without phonons or spin–orbit coupling, but for the values that name the coupling", "program": "dft"}, "notes": ["HSE06's band edges were sought on its k-mesh, at points where the ground state's bands lie at or near their edges, and where its own levels pointed to a narrower gap. So a place that symmetry doesn't fix is usually taken from those bands, and is only rough.", "Coordinates of k are in the reciprocal axes of the conventional cell."], "values": {"band_gap_eV": 6.79, "gap_type": "indirect", "valence_top_at": "Γ", "conduction_bottom_at": "near k = (0.4, 0.29, −0.31)", "least_direct_gap_eV": 6.88, "least_direct_gap_at": "near k = (0, 0.5, 0)", "band_gap_with_spin_orbit_eV": 6.79}, "structure": {"cell": {"a": 9.901, "b": 9.202, "c": 5.373, "beta": 109.2}, "sites": [["Zr", "4e", 0, 0.1175, 0.25], ["Si", "8f", 0.2011, 0.4208, 0.2432], ["O", "8f", 0.1228, 0.0643, 0.6418], ["O", "8f", 0.1447, 0.2553, 0.2124], ["O", "8f", 0.1442, 0.4998, 0.9595]], "relaxed_in": "r²SCAN", "starting_structure": "a calculated one from the Alexandria database"}, "ground_state": {"method": "r²SCAN", "program": "dft", "energy_above_hull_meV_per_atom": 58, "band_gap_eV": 5.59, "magnetic_order": "none"}, "notes_on_the_results": {"notes": ["Spin–orbit coupling doesn't change the gap in r²SCAN on this structure, and so is taken not to change HSE06's."], "on_the_method": {"known_error": "In our tests on 19 crystals other than halides to which it gave over 6 eV, HSE06 missed the measured gap, mostly an edge of absorption, by 0.65 eV on average, and was usually too narrow."}}, "run_times": {"this_property": ["HSE06 single point with band energies (18 atoms, 24 k-points, bands at 3 k-points): 18 s on 16 vCPUs (Intel Xeon).", "r²SCAN+SOC single point with band energies (18 atoms, 45 k-points, with a search for the band edges over many further k-points): 11 s on 16 vCPUs (AMD EPYC).", "Together these used 7.7 vCPU-minutes.", "Of these, the runs added for a study of the band edges with spin–orbit coupling (methods run: r²SCAN+SOC) used 2.9 vCPU-minutes.", "A calculation may also rest on runs that weren't added for it."]}}